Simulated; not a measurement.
{"formula": "MnSn(BO3)2", "space_group": "R-3", "property": "electronic permittivity and Born charges", "method": {"name": "HSE06 perturbation theory, with the ions held, on the structure from r²SCAN+U (U = 1.7 eV on Mn), in its magnetic order and averaged over that order's domains", "program": "dft", "known_error": "In our tests of HSE06 on 15 magnetic insulators, beside four in which it gave no value or didn't finish, the electronic permittivity was typically 6% from the measured one, and no crystal's mean error was much over 10%, except in two compounds of Eu, whose values were 20 and 51% too high."}, "notes": ["The indices and the reflectance, at normal incidence, hold well below the gap and above the vibrations, and the polarisability is by Clausius and Mossotti's relation. A single permittivity is a mean over directions, and the single index and the reflectance follow from the mean electronic permittivity. The principal indices are listed lowest first, and the birefringence is their spread.", "Tensors have x along a and y in the plane of a and b, and a Born tensor is that of the atom at its site's listed position, with a row for each direction of the field.", "The structure's stability wasn't tested in HSE06.", "The values leave out spin–orbit coupling.", "The remaining notes are on the crystal's structure and ground state.", "In our tests on oxides of divalent Mn or Ni, the gap in r²SCAN with a U was mostly too narrow, by up to 1.8 eV.", "r²SCAN+U can choose the wrong magnetic order, or give one to a crystal that really has none."], "caution": "Some of these results are doubtful; see the notes after them.", "values": {"electronic_permittivity": 3.3, "refractive_index": 1.82, "principal_refractive_indices": [1.742, 1.851, 1.851], "birefringence": 0.109, "reflectance_below_the_gap": 0.084, "electronic_polarisability_Å3_per_formula_unit": 10.5, "electronic_permittivity_tensor": [[3.43, 0, 0], [0, 3.43, 0], [0, 0, 3.04]], "born_charges_e": [{"site": "Mn", "mean": 2.56, "tensor": [[2.46, 0.01, 0], [-0.01, 2.46, 0], [0, 0, 2.75]]}, {"site": "Sn", "mean": 4.23, "tensor": [[4.39, -0.19, 0], [0.19, 4.39, 0], [0, 0, 3.92]]}, {"site": "B", "mean": 2.23, "tensor": [[2.94, 0.27, 0], [-0.27, 2.94, 0], [0, 0, 0.81]]}, {"site": "O", "mean": -1.87, "tensor": [[-1.74, 0.3, 0.27], [0.42, -2.5, 0.26], [0.23, 0.24, -1.38]]}]}, "measured": ["Measured: refractive index 1.854 (tusionite, at 589 nm)."], "structure": {"cell": {"a": 4.784, "c": 15.337}, "sites": [["Mn", "3a", 0, 0, 0], ["Sn", "3b", 0, 0, 0.5], ["B", "6c", 0, 0, 0.2449], ["O", "18f", 0.0132, 0.2941, 0.2459]], "relaxed_in": "r²SCAN+U (U = 1.7 eV on Mn)", "starting_structure": "a measured one from the Crystallography Open Database"}, "ground_state": {"method": "r²SCAN+U", "program": "dft", "energy_above_hull_meV_per_atom": 0, "magnetic_order": "antiferromagnetic"}, "notes_on_the_results": {"notes": ["The field's k-mesh was a little too coarse. So HSE06's response is corrected by half of the change that PBEsol+U shows from that mesh to a converged one, since HSE06's electronic permittivity changed by about that share in our tests. Uncorrected, the mean electronic permittivity is 3.29."]}, "run_times": {"this_property": ["HSE06 single point (20 atoms, 18 k-points, spin-polarised): 15 s on 16 vCPUs (AMD EPYC).", "HSE06 DFPT permittivity and Born charges with their ground state (20 atoms, 18 k-points, spin-polarised): 11 min on 16 vCPUs (AMD EPYC).", "PBEsol+U single point (20 atoms, 48 k-points, spin-polarised): 11 s on 4 vCPUs (AMD EPYC).", "PBEsol+U single point (20 atoms, 200 k-points, spin-polarised): 13 s on 16 vCPUs (AMD EPYC).", "PBEsol+U single point with band energies, 2 runs (20 atoms, 200 k-points, spin-polarised): 12 s (bands at 22 k-points) and 18 s (bands at 186 k-points) on 16 vCPUs (AMD EPYC).", "PBEsol+U DFPT permittivity and Born charges with their ground state, 2 runs (20 atoms, spin-polarised): 38 s (18 k-points) and 4.3 min (72 k-points, 288-point k-mesh for the field's response in a reduced basis) on 16 vCPUs (AMD EPYC).", "Together these used 4.5 vCPU-hours."]}}